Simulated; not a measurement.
{"stack_from_the_bottom_up": "Al3Ti(112) | 4 atomic planes of Ru(0001) | Al3Ti(112)", "subject": "The electrical resistance and the adhesion of a thin crystalline layer between two conductors, as at the floor of a via in a chip's wiring.", "series": ["Conductors on both sides of 4 atomic planes of Ru(0001) (what changes is the conductor, and with it the match of the lattices)", "Liners between two crystals of Al3Ti(112) (what changes is the liner, which is one sheet, a film of about 1 nm, or a few such films)"], "method": {"structure": "Plane-wave PAW r²SCAN in our DFT code, at 0 K, with a smooth cutoff centred on 450 eV and no spin–orbit coupling. The slab has 172 atoms and 82 Å², with vacuum beyond it and a dipole correction. Its crystals share one plane lattice, at which each bulk was relaxed along the normal. Each lead's outer planes keep that bulk's spacing, and the upper ones move as one block. The rest was relaxed with 10 k-points in the plane and 0.2 eV of Gaussian smearing, without spin.", "search": "The learned potentials PET-MAD-XS and PET-MAD proposed forms, in 360 relaxations and short anneals. Those varied each crystal's translation and twin, and the number of each lead's atoms at its face (by whole formula units), which come from or go to its bulk. 2 of 2 independent searches ended within 0.01 J/m² of PET-MAD's lowest. r²SCAN relaxed 4 forms, and the lowest that kept both leads' crystals whole is given, whose start PET-MAD had put 0.02 J/m² over its own. The faces, their terminations and orientation, and the repeat were chosen, and not searched. The interfaces were kept sharp, so mixing and reaction weren't tried.", "resistance": "Landauer transmission at zero bias between two semi-infinite perfect crystals, from plane-wave PAW DFT in our DFT code, in r²SCAN, PBEsol and LAK (the meta-GGA of Lebeda, Aschebrock and Kümmel), all on one structure. The junction's potential comes from a slab of 292 atoms, with about 15 Å or more of each crystal, k-points that span 38 Å or more, a Gaussian smearing of 0.1 eV and no search for lower electronic states. Each crystal's potential comes from a bulk run of its own. The plane waves fade out smoothly around 450 eV in r²SCAN, 360 eV in PBEsol and 570 eV in LAK. The conductance per area, G, is averaged over the electrons' energies at 300 K, with the atoms at rest, and is summed over 72 inequivalent k-points in r²SCAN, on a fixed mesh of 14×10. With G₁ and G₂ the perfect crystals' ballistic conductances, the specific resistance is 1/G − (1/G₁ + 1/G₂)/2, a formula that takes the arriving electrons' directions to be randomised. 1 fΩ m² is 10⁻¹⁵ Ω m².", "adhesion": "The work of adhesion parts two materials. A bare lead is left with a perfect, pure face, for which any atoms come from or go to its bulk, and a film stays on its other side. The stack has the same layers from both ends, so only its upper side was parted. Each half keeps the stack's plane lattice, and was shaken and relaxed by r²SCAN, with no search for reconstructions. The energies are single points with 22 k-points and 0.15 eV of smearing, extrapolated to none, each with a search for lower electronic states, which tries other magnetic orders in r²SCAN only. PBEsol and RPBE use r²SCAN's structures, scaled evenly to their own mean volume of the two leads."}, "checks_and_errors": {"resistance": "This method missed its lab check. On sharp joins of 27 pairs of elemental metals, the main method differed from the resistances measured in cold, mostly sputtered multilayers by a factor of 1.8 on average, with 16 too high, and several off by over threefold. A magnet counted by a quarter of the sum of its two spins' resistances. Without the 4 pairs that mix most in those samples the mean factor was 1.6. Where two pairs' measurements differ by over 75%, it ordered them rightly 83% of the time. Through a layer of h-BN it was many orders of magnitude under the one measurement, whose transferred sheet may not have been in clean contact. We found no usable measurement for a conducting liner, a residue or a compound's join. As a second code, SIESTA with TBtrans repeated 88 of our smaller junctions in PBEsol, on the same structures and by the same formula. Of those, 53 had a liner or residue, and 81 were drawn at random. It gave no result on 2 more. It hadn't finished 2 more. Our DFT code's whole resistance differed from SIESTA's by a median 1.9%, and by at most 17%.", "adhesion": "Works of adhesion missed our lab check, on 12 similar pairs, nearly all with Cu. Clean cells at 0 K differed from the measurements, most of which were made hot, by 99% of their size on average (10 too high).", "our_tests_of_these_stacks": "In 12 stacks, longer leads with refined k-points moved the resistance by under 4%, but by 9% through graphene. In eight, denser k-points moved the work by under 1%. Relaxing 4 Å more of each lead moved the work by up to 3%, and the resistance by up to 4% in six joins and by 5, 9 and 21% through three crystalline films. In 11 such stacks drawn at random, a search of twice the effort from another seed found a form over 0.01 J/m² lower once, by 0.08 J/m². The match matters more: Mo(001) | TiN(001) | Mo(001) had about three times the resistance and twice the adhesion with Mo[100] along TiN[110], atom for atom, as with their cube axes aligned, at 8:9 cells. ", "limits": "The film has no vacancies or grain boundaries, and its atoms are at rest, so it lacks a real film's own resistivity, and its resistance needn't rise with its thickness. A real liner is often amorphous, off its formula or oxidised. A small repeat has no widely spaced misfit dislocations, and fixes the crystals' orientation and strain."}, "layers_in_r²SCAN": {"lower Al3Ti": {"crystal": "D022", "surface_cells": 3, "principal_strains_in_the_plane_percent": [1.3, -1.2], "strain_along_the_normal_percent": 0.0}, "Ru": {"crystal": "hcp", "surface_cells": 13, "principal_strains_in_the_plane_percent": [2.6, -2.6], "height_from_its_lowest_atom_to_its_highest_A": 6.54, "mean_and_largest_distance_of_an_atom_from_its_crystal's_site_A": [0.06, 0.23], "least_angle_between_its_closest_rows_and_those_of_the_crystal_below_deg": 19}, "upper Al3Ti": {"crystal": "D022", "surface_cells": 3, "principal_strains_in_the_plane_percent": [1.3, -1.2], "strain_along_the_normal_percent": 0.0, "least_angle_between_its_closest_rows_and_those_of_the_crystal_below_deg": 19, "orientation": "the lower lead's, turned by 180° about the normal"}, "atoms_added_to_the_lower_and_the_upper_lead's_perfect_face": [0, 0]}, "resistance": {"by_method": {"r²SCAN": {"specific_resistance_fOhm_m2": 2.76, "conductance_per_fOhm_m2": 0.213, "perfect_crystal's_ballistic_conductance_per_fOhm_m2": 0.516, "percent_of_channels_reflected": 58.7, "change_in_the_resistance_on_every_other_k_point_percent": -2.2}, "PBEsol": {"specific_resistance_fOhm_m2": 2.75, "conductance_per_fOhm_m2": 0.2128, "perfect_crystal's_ballistic_conductance_per_fOhm_m2": 0.512, "percent_of_channels_reflected": 58.4, "change_in_the_resistance_on_every_other_k_point_percent": -1.9}, "LAK": {"specific_resistance_fOhm_m2": 2.76, "conductance_per_fOhm_m2": 0.2129, "perfect_crystal's_ballistic_conductance_per_fOhm_m2": 0.517, "percent_of_channels_reflected": 58.8, "change_in_the_resistance_on_every_other_k_point_percent": -2.0}}, "range_across_methods_as_percent_of_their_mean": 0.6, "what_it_adds_to_a_via_of_10_by_10_nm_in_r²SCAN_ohm": 27.6}, "adhesion": {"Ru | upper Al3Ti": {"work_of_adhesion_J_m2": {"r²SCAN": 4.1, "PBEsol": 4.3, "RPBE": 3.48}, "work_functions_of_the_parted_faces_in_r²SCAN_eV": {"lower half": 5.0, "upper half": 4.17}}}, "with_copper_for_comparison": {"Cu(111) | 4 atomic planes of Ru(0001) | Cu(111)": {"specific_resistance_fOhm_m2": {"r²SCAN": 1.09, "PBEsol": 1.11, "LAK": 1.06}, "work_of_adhesion_J_m2": {"r²SCAN": 3.29, "PBEsol": 3.53, "RPBE": 2.54}}}, "bonds_and_charges_in_r²SCAN": {"lower Al3Ti | Ru": {"spacing_of_the_two_first_layers_A": 2.19, "their_ranges_of_heights_A": [0.12, 0.29], "pairs_of_the_two_materials": {"Al-Ru": {"shortest_A": 2.44, "within_3.19_A": {"per_nm2": 32.8, "mean_A": 2.72}}, "Ti-Ru": {"shortest_A": 2.35, "within_3.48_A": {"per_nm2": 17.0, "mean_A": 3.03}}}, "atoms_at_the_interface": {"lower Al3Ti": {"Al": {"atoms": 9, "mean_hirshfeld_moment_muB": 0.0}, "Ti": {"atoms": 3, "mean_hirshfeld_moment_muB": -0.01}}, "Ru": {"Ru": {"atoms": 13, "mean_hirshfeld_moment_muB": 0.0}}}}, "Ru | upper Al3Ti": {"spacing_of_the_two_first_layers_A": 2.19, "their_ranges_of_heights_A": [0.31, 0.14], "pairs_of_the_two_materials": {"Ru-Al": {"shortest_A": 2.44, "within_3.19_A": {"per_nm2": 31.6, "mean_A": 2.71}}, "Ru-Ti": {"shortest_A": 2.35, "within_3.48_A": {"per_nm2": 17.0, "mean_A": 3.04}}}, "atoms_at_the_interface": {"Ru": {"Ru": {"atoms": 13, "mean_hirshfeld_moment_muB": 0.0}}, "upper Al3Ti": {"Ti": {"atoms": 3, "mean_hirshfeld_moment_muB": -0.01}, "Al": {"atoms": 9, "mean_hirshfeld_moment_muB": 0.0}}}}, "the leads' deeper relaxed planes": {"lower Al3Ti": {"Al": {"atoms": 18, "mean_hirshfeld_moment_muB": 0.0}, "Ti": {"atoms": 6, "mean_hirshfeld_moment_muB": -0.01}}, "upper Al3Ti": {"Ti": {"atoms": 6, "mean_hirshfeld_moment_muB": -0.01}, "Al": {"atoms": 18, "mean_hirshfeld_moment_muB": 0.0}}}}, "notes": ["r²SCAN found moments of up to 0.7 μB in the stack, 0.7 μB in the lower half and 0.7 μB in the upper half, counting the slab's far faces. The other methods' single points lost them, so those moments may be an artefact of r²SCAN."], "structure": {"about": "The relaxed slab. Its first 24 atoms and its next 24 are perfect crystal, which the lower and the upper lead continue.", "cell_A": [[7.3243, 0.0, 0.0], [-2.8332, 11.2287, 0.0], [0.0, 0.0, 43.0]], "atoms_A": [["Al", 5.085, 0.356, 8.787], ["Al", 1.699, 4.099, 8.787], ["Al", -1.687, 7.841, 8.787], ["Al", 0.278, 9.716, 8.79], ["Al", -0.274, 2.23, 8.79], ["Al", 3.664, 5.973, 8.79], ["Al", 2.405, 1.293, 8.788], ["Al", -0.981, 5.036, 8.788], ["Al", 2.958, 8.779, 8.788], ["Ti", -2.397, 10.65, 8.788], ["Ti", 4.374, 3.164, 8.788], ["Ti", 0.988, 6.907, 8.788], ["Al", 1.238, 8.632, 6.5], ["Al", 0.685, 1.147, 6.5], ["Al", 4.623, 4.89, 6.5], ["Al", -0.736, 6.764, 6.503], ["Al", 3.203, 10.507, 6.503], ["Al", 2.65, 3.021, 6.503], ["Al", -1.442, 9.57, 6.502], ["Al", 5.33, 2.084, 6.502], ["Al", 1.944, 5.827, 6.502], ["Ti", 3.913, 7.698, 6.502], ["Ti", 3.36, 0.212, 6.502], ["Ti", -0.025, 3.955, 6.502], ["Ti", 3.296, 1.995, 33.262], ["Ti", 3.849, 9.481, 33.262], ["Ti", -0.09, 5.738, 33.262], ["Al", 1.327, 0.124, 33.262], ["Al", 1.879, 7.61, 33.262], ["Al", 5.265, 3.867, 33.262], ["Al", 0.621, 2.929, 33.264], ["Al", 1.173, 10.415, 33.264], ["Al", 4.559, 6.672, 33.264], ["Al", 5.972, 1.061, 33.26], ["Al", -0.8, 8.547, 33.26], ["Al", 2.586, 4.804, 33.26], ["Ti", -0.551, 10.272, 35.549], ["Ti", 2.835, 6.529, 35.549], ["Ti", 6.221, 2.786, 35.549], ["Al", 4.804, 8.401, 35.549], ["Al", 0.866, 4.658, 35.549], ["Al", 4.252, 0.915, 35.549], ["Al", 4.098, 11.206, 35.551], ["Al", 0.159, 7.463, 35.551], ["Al", 3.545, 3.721, 35.551], ["Al", 2.125, 9.338, 35.547], ["Al", 5.51, 5.595, 35.547], ["Al", 1.572, 1.852, 35.547], ["Al", 0.815, 9.202, 15.585], ["Al", 0.275, 1.756, 15.69], ["Al", 4.108, 5.454, 15.625], ["Al", -1.273, 7.408, 15.684], ["Al", 5.483, -0.01, 15.59], ["Al", 2.251, 3.674, 15.607], ["Al", -1.93, 10.17, 15.71], ["Al", 4.874, 2.599, 15.673], ["Al", 1.431, 6.553, 15.682], ["Ti", 3.516, 8.308, 15.652], ["Ti", 2.841, 0.744, 15.65], ["Ti", -0.458, 4.532, 15.707], ["Al", -0.225, 6.274, 13.381], ["Al", 3.714, 10.027, 13.363], ["Al", 3.175, 2.517, 13.354], ["Al", 5.129, 4.389, 13.378], ["Al", 1.755, 8.144, 13.345], ["Al", 1.187, 0.653, 13.353], ["Al", 4.422, 7.195, 13.339], ["Al", 1.032, 10.946, 13.332], ["Al", 0.495, 3.47, 13.367], ["Ti", 2.454, 5.342, 13.38], ["Ti", -0.948, 9.068, 13.38], ["Ti", 5.859, 1.594, 13.355], ["Al", 6.106, 3.315, 11.078], ["Al", 2.715, 7.052, 11.066], ["Al", -0.675, 10.797, 11.068], ["Al", 4.121, 1.437, 11.069], ["Al", 0.735, 5.181, 11.086], ["Al", 4.668, 8.923, 11.078], ["Al", 3.416, 4.248, 11.084], ["Al", 0.024, 7.994, 11.079], ["Al", 6.806, 0.506, 11.073], ["Ti", 1.451, 2.377, 11.087], ["Ti", 5.39, 6.112, 11.089], ["Ti", 2.001, 9.86, 11.082], ["Ru", 2.455, 8.042, 17.76], ["Ru", -2.156, 8.879, 17.884], ["Ru", 0.39, 9.801, 17.913], ["Ru", 3.11, 10.535, 17.884], ["Ru", 1.142, 0.276, 17.833], ["Ru", 3.84, 1.114, 17.775], ["Ru", 6.302, 2.002, 17.85], ["Ru", 1.576, 2.816, 17.81], ["Ru", 4.21, 3.75, 17.765], ["Ru", -0.499, 4.567, 18.054], ["Ru", 2.06, 5.374, 17.828], ["Ru", 4.737, 6.341, 17.837], ["Ru", -0.011, 7.122, 17.809], ["Ru", 1.505, 6.852, 19.991], ["Ru", 4.069, 7.748, 19.959], ["Ru", -0.611, 8.612, 19.966], ["Ru", 1.962, 9.46, 19.963], ["Ru", 4.59, 10.333, 19.985], ["Ru", 2.681, -0.004, 19.989], ["Ru", 5.281, 0.809, 19.981], ["Ru", 0.549, 1.698, 19.973], ["Ru", 3.145, 2.561, 19.922], ["Ru", 5.716, 3.413, 19.999], ["Ru", 1.078, 4.269, 20.004], ["Ru", 3.613, 5.178, 19.932], ["Ru", -1.106, 6.045, 20.001], ["Ru", 2.524, 8.005, 22.056], ["Ru", -2.215, 8.895, 22.058], ["Ru", 0.413, 9.769, 22.092], ["Ru", 2.992, 10.615, 22.084], ["Ru", 1.135, 0.252, 22.09], ["Ru", 3.704, 1.147, 22.059], ["Ru", 6.314, 1.956, 22.043], ["Ru", 1.6, 2.82, 22.115], ["Ru", 4.134, 3.73, 22.048], ["Ru", -0.508, 4.586, 22.04], ["Ru", 2.064, 5.44, 22.122], ["Ru", 4.66, 6.301, 22.082], ["Ru", -0.071, 7.189, 22.064], ["Ru", 1.375, 6.882, 24.302], ["Ru", 4.056, 7.719, 24.171], ["Ru", -0.727, 8.689, 24.139], ["Ru", 1.991, 9.426, 24.154], ["Ru", 4.527, 10.346, 24.209], ["Ru", -0.078, 11.184, 24.271], ["Ru", 5.233, 0.881, 24.19], ["Ru", 0.462, 1.674, 24.224], ["Ru", 3.122, 2.628, 24.292], ["Ru", 5.711, 3.436, 23.997], ["Ru", 0.961, 4.253, 24.21], ["Ru", 3.618, 5.199, 24.225], ["Ru", -1.081, 6.0, 24.238], ["Ti", -1.063, 10.81, 26.412], ["Ti", 2.434, 7.151, 26.399], ["Ti", 5.796, 3.355, 26.342], ["Al", 4.333, 8.993, 26.338], ["Al", 0.35, 5.387, 26.384], ["Al", 3.796, 1.431, 26.358], ["Al", 6.522, 0.578, 26.36], ["Al", -0.268, 8.031, 26.449], ["Al", 3.041, 4.291, 26.447], ["Al", 1.574, 10.039, 26.477], ["Al", 4.967, 6.232, 26.361], ["Al", 1.183, 2.513, 26.418], ["Ti", 5.299, 7.896, 28.673], ["Ti", 1.376, 4.172, 28.67], ["Ti", 4.778, 0.424, 28.689], ["Al", 3.344, 6.029, 28.712], ["Al", -0.58, 2.297, 28.68], ["Al", -0.047, 9.773, 28.721], ["Al", 2.64, 8.855, 28.695], ["Al", 6.019, 5.106, 28.668], ["Al", 2.093, 1.351, 28.686], ["Al", 0.674, 6.979, 28.708], ["Al", 4.054, 3.215, 28.676], ["Al", 4.603, 10.71, 28.697], ["Ti", 4.311, 4.942, 30.961], ["Ti", 0.372, 1.208, 30.963], ["Ti", 0.923, 8.691, 30.97], ["Al", 2.339, 3.077, 30.965], ["Al", 2.893, 10.566, 30.976], ["Al", -1.054, 6.824, 30.972], ["Al", 1.636, 5.882, 30.984], ["Al", 5.027, 2.145, 30.972], ["Al", -1.753, 9.628, 30.983], ["Al", -0.343, 4.011, 30.965], ["Al", 3.041, 0.269, 30.978], ["Al", 3.59, 7.753, 30.975]]}, "run_times": ["r²SCAN relaxation of a bulk crystal, in our DFT code (4 atoms): 20 s on 16 vCPUs (Intel Xeon).", "r²SCAN relaxation of a bulk crystal, in our DFT code (2 atoms): 7 s on 8 vCPUs (AMD EPYC).", "r²SCAN relaxation of the bulk crystals on their common plane lattice, in our DFT code (4 atoms): 93 s on 16 vCPUs (AMD EPYC).", "search for the stack's forms with the learned potentials PET-MAD-XS and PET-MAD, 2 runs (172 atoms): 745 to 923 s each on 16 vCPUs (AMD EPYC, Intel Xeon).", "r²SCAN relaxation of the stack, in our DFT code, 4 runs (172 atoms): 30 to 34 s each on one H100.", "r²SCAN single point, in our DFT code, 2 runs (112 to 172 atoms): 87 to 114 s each on one H100.", "r²SCAN relaxation of one of the parted halves, in our DFT code (112 atoms): 17 s on one H100.", "PBEsol relaxation of a bulk crystal, in our DFT code (4 atoms): 31 s on 16 vCPUs (Intel Xeon).", "PBEsol single point, in our DFT code (112 atoms): 519 s on 32 vCPUs (Intel Xeon).", "RPBE relaxation of a bulk crystal, in our DFT code (4 atoms): 55 s on 16 vCPUs (Intel Xeon).", "RPBE single point, in our DFT code (112 atoms): 666 s on 32 vCPUs (Intel Xeon).", "r²SCAN relaxation of one of the parted halves, in our DFT code, 2 runs (60 atoms): 126 to 186 s each on 16 vCPUs (Intel Xeon, Intel Xeon 6975P-C).", "r²SCAN single point, in our DFT code, 2 runs (60 atoms): 909 to 1,047 s each on 16 vCPUs (AMD EPYC, Intel Xeon 6975P-C).", "PBEsol single point, in our DFT code (60 atoms): 176 s on 16 vCPUs (Intel Xeon 6975P-C).", "RPBE single point, in our DFT code (60 atoms): 252 s on 16 vCPUs (Intel Xeon).", "PBEsol single point, in our DFT code (172 atoms): 30 s on one H100.", "RPBE single point, in our DFT code (172 atoms): 33 s on one H100.", "r²SCAN transmission in our DFT code (292 atoms): 106 s on one H100.", "PBEsol transmission in our DFT code (292 atoms): 87 s on one H100.", "LAK transmission in our DFT code (292 atoms): 177 s on one H100."]}